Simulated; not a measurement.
{"formula": "Hf2PtAg3", "space_group": "P4mm", "property": "Bader charges", "method": {"name": "r²SCAN, with Bader's analysis of the density", "program": "our DFT code", "known_error": "In our tests on over 100 crystals, our DFT code's and VASP's mean charges of an element differed by 0.01 e in the median, and by about 0.3 e at most, in perchlorates, where our DFT code's match a calculation with all the electrons."}, "notes": ["Sites are numbered by element in the order of the structure's list, and are given only where an element's atoms differ by 0.05 e or more.", "A Bader charge is not an oxidation state: in a salt it's usually smaller, and in an alloy it also counts how the atoms share the space.", "Our own script averages the atoms' charges, and gives any maximum of the density on a bond between two like atoms of a non-metal or metalloid to those atoms.", "Electrons between the atoms, as in an electride, count as an atom's unless the density has a maximum there.", "The values leave out spin–orbit coupling.", "The remaining notes are on the crystal's structure and ground state.", "r²SCAN can give a metal moments that are too large, or that the real one lacks, and can choose the wrong order."], "caution": "The crystal's structure or ground state is in some doubt; see the notes after the results.", "structure": {"cell": {"a": 3.51, "c": 8.793}, "sites": [["Hf", "1a", 0, 0, 0], ["Hf", "1b", 0.5, 0.5, 0.4799], ["Pt", "1a", 0, 0, 0.3359], ["Ag", "1a", 0, 0, 0.6656], ["Ag", "1b", 0.5, 0.5, 0.1617], ["Ag", "1b", 0.5, 0.5, 0.8232]], "relaxed_in": "r²SCAN", "starting_structure": "a calculated one from the Open Quantum Materials Database"}, "values": {"mean_charges_e": {"Hf": 1.71, "Pt": -1.41, "Ag": -0.67}, "charges_of_unlike_sites_e": {"Hf1": 1.59, "Hf2": 1.82, "Ag1": -0.61, "Ag2": -0.65, "Ag3": -0.75}, "mean_basin_volumes_Å3": {"Hf": 13.9, "Pt": 22.3, "Ag": 19.4}}, "ground_state": {"method": "r²SCAN", "program": "our DFT code", "energy_above_hull_meV_per_atom": 83, "magnetic_order": "antiferromagnetic", "kind_of_order_is_decided_in_this_method": false}, "notes_on_the_results": {"notes": ["The remaining notes are on the crystal's structure and ground state.", "The magnetic order is undecided, since the lowest states are too close to rank with confidence."]}, "run_times": {"this_property": ["Our DFT code, r²SCAN single point with Bader charges (12 atoms, 392 k-points, spin-polarised): 4.3 min on 16 vCPUs (Intel Xeon)."]}}